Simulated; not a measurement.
{"formula": "Cr2C", "space_group": "P-31m", "property": "relaxed structure and formation energy", "method": {"name": "r²SCAN", "program": "dft", "known_error": "On magnetic metals in our tests, it missed measured formation enthalpies by 0.08 eV per atom and volumes by 2% on average. Its competing phases and elements may have used any of our builds. Put on one zero, their energies agreed within 0.13 meV per atom in nine of ten, but about one magnetic run in fifty ended in another state."}, "notes": ["A learned potential took the relaxation's first steps, and DFT finished it. No distortion of lower symmetry was looked for, except any that an order of spins or orbitals brings, so the crystal may be unstable against one.", "The hull is built from a list of measured and predicted phases of these elements, in the same method. Most of those were relaxed by a learned potential and then loosely by DFT, which in a few left the potential's cell as it was.", "In our tests the cohesive energies of 22 transition metals missed by 0.4 eV per atom on average, and a compound carries its elements' errors in proportion.", "A label such as C1 counts that element's sites, in the structure's order.", "r²SCAN puts the magnetic metals Cr, Fe and Co too low in energy beside many of their compounds, so one that has been made can seem unstable, most of all where that element is among its competing phases. In our tests, the formation energies of CoSb, Co₂P, Zr₂Co, HfCo₂, FeGe, FeSi and Cr₃Si lay about 0.1 to 0.2 eV per atom above measured ones, but those of Pt's alloys with Cr or Fe (CrPt₃, FePt, FePt₃ and Fe₃Pt) lay about as far below.", "r²SCAN can give a metal moments that are too large, or that the real one lacks, and can choose the wrong order."], "caution": "Some of these results are doubtful; see the notes after them.", "structure": {"cell": {"a": 4.916, "c": 4.487}, "sites": [["Cr", "6k", 0.3491, 0, 0.2347], ["C", "1a", 0, 0, 0], ["C", "2d", "1/3", "2/3", 0.5]], "relaxed_in": "r²SCAN", "before_relaxation": {"source": "a calculated one from the Alexandria database", "space_group": "P-31m", "cell": {"a": 4.852, "c": 4.368}, "sites": [["Cr", "6k", 0.3386, 0, 0.2449], ["C", "1a", 0, 0, 0], ["C", "2d", "1/3", "2/3", 0.5]]}}, "values": {"formation_energy_eV_per_atom": 0.018, "energy_above_hull_meV_per_atom": 21, "cohesive_energy_eV_per_atom": 4.84, "band_gap_eV": 0.0, "states_at_fermi_level_per_eV_per_atom": 0.27, "unenhanced_sommerfeld_coefficient_mJ_per_K2_per_mol_of_atoms": 0.63, "density_g_per_cm3": 6.15, "volume_Å3_per_atom": 10.43, "magnetic_order": "antiferromagnetic", "kind_of_order_is_decided_in_this_method": true, "net_moment_μB_per_formula_unit": 0.0, "dimensions_of_bonding": 3, "is_polar": false, "nearest_neighbours_Å": {"Cr–C": 2.0}, "neighbours": {"Cr": "3 C (2 at 2.00 and 1 at 2.01 Å) and 12 Cr at 2.58 to 2.97 Å", "C1": "6 Cr at 2.01 Å [CCr₆ octahedron, angles 85 to 95°]", "C2": "6 Cr at 2.00 Å [CCr₆ octahedron, angles 88 to 95°]"}, "lowest_mixture_of_other_formulas": [{"formula": "Cr3C2", "space_group": "Pnma", "share_of_atoms": 0.833, "formation_energy_eV_per_atom": -0.004, "structure_is_from": "the Materials Project"}, {"formula": "Cr", "share_of_atoms": 0.167}], "energy_above_that_mixture_meV_per_atom": 21}, "notes_on_the_results": {"notes": ["The states at the Fermi level are averaged over about 0.1 eV. Its bands overlap so little that this average may be what gives it most of them, so they and the Sommerfeld coefficient are only rough.", "Through its 3 C, Cr shares an edge with 1 Cr, and corners with 13 Cr (Cr–C–Cr 85 to 180°).", "The formation energy is relative to antiferromagnetic bcc Cr and graphite.", "Another structure of this formula, one built by analogy with a form of V₂C, in space group Pbcn, lies 16 meV per atom below the crystal. That structure has a formation energy of 0.002 eV per atom and 10.6 Å³ per atom, and is listed with 12 atoms in its primitive cell. On its own mesh of k-points, that structure's gap is zero in r²SCAN.", "A non-collinear magnetic order, of which none was calculated, is likely to be lower.", "In its magnetic order, a distortion strains the crystal by up to 1.2% and shifts atoms by up to 0.02 Å, which is averaged out in the structure that is given.", "It has no gap, as the valence and conduction bands overlap, by at least 0.13 eV."]}, "run_times": {"relaxation_and_ground_state": ["The learned potential PET-OMat, first guess at the structure, which DFT may not use (9 atoms): 10 s on 4 vCPUs (Intel Xeon).", "r²SCAN single point, 14 runs (9 atoms): from 8 s (576 k-points, light settings) to 26 s (576 k-points, spin-polarised, light settings) on 4 vCPUs (AMD EPYC), summing to 4.1 min.", "r²SCAN single point, 28 runs (spin-polarised): from 7 s (18 atoms, 320 k-points, light settings) to 28 s (9 atoms, 1,200 k-points) on 16 vCPUs (AMD EPYC), summing to 7.3 min.", "r²SCAN relaxation, 9 runs (spin-polarised): from 15 s (9 atoms, 576 k-points, 7 steps) to 59 s (9 atoms, 576 k-points, 8 steps) on 16 vCPUs (AMD EPYC), summing to 4.8 min.", "r²SCAN single point with band energies, 5 runs (9 atoms, 1,200 k-points, spin-polarised): from 31 s (bands at 24 k-points) to 59 s (bands at 770 k-points) on 16 vCPUs (AMD EPYC), summing to 4.0 min.", "Together these used 4.6 vCPU-hours."]}}